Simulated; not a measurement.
{"formula": "Rb2AgNbS4", "space_group": "Fddd", "property": "point defect", "of": {"defect": "interstitial S"}, "method": {"name": "HSE06 supercell at one k-point, with the atoms held where r²SCAN+rVV10 left them after a search in PBEsol, and corrected for its size", "program": "VASP 6.6.1, with our DFT code for the band gap and the permittivities, and pydefect 0.10.1 for the correction"}, "notes": ["Charges from +2 to −2 were calculated, in a supercell of 48 atoms whose images lie 11.1 Å apart. There, at one mean-value k-point, away from Γ, VASP relaxed 16 defect structures with PBEsol, and then, with r²SCAN+rVV10, the best at each charge that the defect held. A relaxation stops, often at its first step in the second functional, once it is predicted to gain under 4 meV more in the first or 8 meV in the second, and that gain is counted. One that runs out of steps may have up to 50 meV left. The size correction (after Kumagai and Oba) uses a static permittivity of 5.6 to 7.9 by axis.", "VASP then ran HSE06 on six of the defect's structures and on the perfect cell, with the atoms held. Those are the states that were stable in r²SCAN or might become so, and the hybrid hasn't tested any other charge. The valence-band top is the perfect cell's highest level, moved by r²SCAN's step from its k-point to the true top, and the gap of 3.1 eV is HSE06's by our DFT code.", "Each charge's spin was chosen at a k-point that splits degenerate levels, and in PBEsol unless another came close there, so a higher one may be the true one. Only its likeliest places were calculated, so a lower one may have been missed. Only the nearest neighbours are listed, so longer bonds may be left out.", "The remaining notes are on the crystal's structure and ground state.", "r²SCAN+rVV10 puts Cu's and Ag's filled d levels too high, so such a compound's gap is typically 0.6 to 1.1 eV too narrow, and can close."], "caution": "Some of these results are doubtful; see the notes after them.", "structure": {"origin_choice": 2, "cell": {"a": 5.906, "b": 13.459, "c": 23.266}, "sites": [["Rb", "16g", 0.125, 0.125, 0.4443], ["Ag", "8a", 0.125, 0.125, 0.125], ["Nb", "8b", 0.125, 0.125, 0.625], ["S", "32h", 0.0917, 0.2737, 0.9322]], "relaxed_in": "r²SCAN+rVV10", "starting_structure": "a measured one from the Crystallography Open Database"}, "values": {"host_band_gap_eV": 3.13, "stable_charges": null, "transition_levels": [{"charges": "+2/+1", "above_valence_band_eV": 0.06, "below_conduction_band_eV": 3.07}, {"charges": "+1/0", "above_valence_band_eV": 0.23, "below_conduction_band_eV": 2.9}, {"charges": "0/-1", "above_valence_band_eV": null, "below_conduction_band_eV": null}]}, "ground_state": {"method": "r²SCAN+rVV10", "program": "our DFT code", "energy_above_hull_meV_per_atom": 0, "magnetic_order": "none"}, "notes_on_the_results": {"notes": ["The study in r²SCAN has these doubts. At a charge of −1, but for the move of the conduction-band bottom to HSE06's, electrons are bound hardly more deeply than in the perfect crystal, if at all, and may lie on the host. So that charge isn't counted. Whether a charge more negative than 0 is stable isn't known, since that turns on an energy that this method can't give. The hybrid ran only on its structures, so a level beside a charge of −1 isn't settled here either.", "As the Fermi level rises through the gap, the defect's charge seems to go from +2 to +1, then 0, then −1. (+2/+1) lies 0.06 eV above the valence-band top and 3.07 eV below the conduction-band bottom. (+1/0) lies 0.23 eV above the valence-band top and 2.90 eV below the conduction-band bottom. (0/−1) isn't settled, and came out 2.84 eV above the valence-band top and 0.29 eV below the conduction-band bottom.", "Counting from the valence-band top, the study from r²SCAN+rVV10's energies, in the same gap, has (+1/0) at 0.36 eV; (0/−1) at 2.78 eV. Not all of that study's levels are settled.", "At a charge of −1, with one unpaired electron and 93% of the atoms' spin on one Nb, it has 1 S at 2.07 Å, and one Ag atom has moved 0.9 Å away from it. At a charge of 0, it has 1 S at 2.05 Å. At a charge of +1, with one unpaired electron and 52% of the atoms' spin on two S, it has 1 S at 2.04 Å. At a charge of +2, it has 2 S at 2.12 Å.", "That near the valence-band top, and at so high a charge, (+2/+1) may not lie in the gap at all, given the error of the correction for the cell's size. Not every starting structure settled in the search for a distortion that traps a hole at a charge of −2, so a lower state at a charge of −1 may have been missed.", "The charge +1 is stable by only 0.09 eV, which is within this method's error, so it may not be stable at all. HSE06 often makes so wide a gap too narrow, by a few tenths of an eV or, in the widest, by over 2 eV, so levels may lie further from one edge or both than is given, and one just inside the true gap may be missed."], "on_the_method": {"known_error": "This sort of defect wasn't checked systematically, but donors' levels deeper than 0.1 eV were 0.3 eV from measured ones on average, and anion vacancies' 0.5 eV."}}, "run_times": {"this_property": ["Our DFT code, r²SCAN single point, 2 runs (16 atoms): 11 s (20 k-points) and 24 s (120 k-points) on 4 vCPUs (AMD EPYC).", "Our DFT code, r²SCAN single point with band energies (16 atoms, 20 k-points, bands at 64 k-points): 11 s on 16 vCPUs (AMD EPYC).", "Our DFT code, r²SCAN single point with band energies (16 atoms, 20 k-points, bands at 20 k-points): 22 s on 4 vCPUs (AMD EPYC).", "Our DFT code, HSE06 single point with band energies (16 atoms, 24 k-points, bands at 2 k-points): 3.4 min on 16 vCPUs (AMD EPYC).", "Our DFT code, r²SCAN single point with band energies (16 atoms, 75 k-points, bands at 4 k-points): 19 s on 4 vCPUs (AMD EPYC).", "Our DFT code, r²SCAN DFPT Γ-point phonons, permittivity and Born charges with their ground state (16 atoms, 40 k-points, further k-points of its own for the field's response): 55 s on 16 vCPUs (AMD EPYC).", "pydefect, finite-size charge corrections, 31 runs: 2 to 5 s each on 4 vCPUs, summing to 85 s.", "Its runs, timed or not, include those on the perfect crystal, and the semilocal search for the defect's structures."]}}